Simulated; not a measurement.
{"title": "Zn(C₂H₅)₂(g) + NH₂* → NH(ZnC₂H₅)* + C₂H₆(g), at a surface In atom on otherwise H-covered InN(0001)", "sort": "exchange with a surface group", "process": "epitaxy on InN from the vapour, or its doping, pretreatment or contamination", "equation": "Zn(C₂H₅)₂(g) + NH₂* → NH(ZnC₂H₅)* + C₂H₆(g)", "surface": "H-covered InN(0001): the face that ends in In. Three top atoms in four bear H, except at the reacting site. The site is two neighbouring top atoms (In and In), of which the first bears NH₂ and the second H. The step takes place at the first of those two atoms. In the equation, * marks a group on the surface.", "molecules": ["diethylzinc"], "series": [{"series": "exchange with a surface group, as the reaction changes (crystal: InN; face: (0001); cover of the other sites: H; other atom's group: H; at a surface In atom, with one top atom in four uncovered)", "what_changes": "the reaction", "here": "Zn(C₂H₅)₂(g) + NH₂* → NH(ZnC₂H₅)* + C₂H₆(g)"}, {"series": "exchange with a surface group, as the crystal changes (reaction: Zn(C₂H₅)₂(g) + NH₂* → NH(ZnC₂H₅)* + C₂H₆(g); face: (0001); cover of the other sites: H; other atom's group: H)", "what_changes": "the crystal", "here": "InN, at a surface In atom, with one top atom in four uncovered"}], "method": {"slab": "The slab has 8 atomic layers, and was built at the bulk's r²SCAN+rVV10 lattice constants. Its lowest two layers are held, as is the underside's ending of H on three dangling bonds in four and BF₃ on the fourth. The top's reconstruction and cover were chosen, and weren't tested against others. For this record DFT relaxed all but the 45 held atoms of the slab's 128 (In₄₈B₃N₄₉H₁₉F₉), in a periodic cell of 12.25 by 12.25 Å at 120° (1.30 nm²) that is 30 Å high.", "dft": "Plane-wave PAW DFT in our DFT code, with a cutoff of 570 eV (around which the plane waves fade out), a 2×2 mesh of k-points shifted from Γ by 0.5 and 0.5 of a step, Gaussian smearing of 0.02 eV and a dipole correction. Each gas is one molecule in a box, at the same cutoff. Structures were converged on r²SCAN+rVV10's own forces, to 0.03 eV/Å unless a doubt says otherwise, by our optimiser, in which a learned potential only chooses the next point. Each energy is then a single point with a search for lower electronic states, magnetic ones included. The values in HSE06-D3(BJ), rev-vdW-DF2 and RPBE are such single points on r²SCAN+rVV10's structures, and not those methods' own minima or saddles. RPBE has no dispersion term, so can put a state that dispersion binds, as it does a large adsorbed molecule, far too high. The values on a finer k-mesh are single points on the same structures. VASP 6.6.1 repeated r²SCAN+rVV10's single points, with its own PAW datasets and a cutoff of 600 eV.", "search": "Paths were searched with the potential PET-MAD (PET-MAD-S 1.6, learned from r²SCAN without spin), with D3(BJ) added. From 2 choices of reacting atoms it relaxed 144 poses with the bonds half made, tried to climb from 22 of them to saddles, and drove the bonds from 10 other starts, and found 24 paths, repeats included. 3 of the lowest paths were then tried in DFT. The record gives one that runs downhill from the gas if there is one, and otherwise the lowest, preferring those without side reactions. Each saddle has a negative curvature in DFT, and was followed down on both sides. A lower path, or another reaction altogether, may exist. Any barrier between the gas and the path's start wasn't searched for in DFT.", "zero_point_terms": "They are harmonic, from the vibrations of 20 atoms at and around the reacting bonds, with all the others held. Each is for r²SCAN+rVV10's own states, and needn't suit a method whose value is between others.", "warnings": "The optimiser's points go through the program's interface for dynamics, which can warn of a trajectory's energy whenever the search jumps to an unrelated structure. A real change of electronic state at a given structure shows against its single point, and is then listed as a doubt."}, "known_errors": ["This sort of step hasn't been checked against measurements. Where 17 of our saddles' energies from the gas were set against experiments, mostly for small molecules on silicon and metals, r²SCAN+rVV10 was off by 0.38 eV on average (70% of their mean size), and too low in 16. On the same structures the error was 0.30 eV (55%) in rev-vdW-DF2, 0.28 eV (51%) in RPBE.", "In 94 random steps of this kind, a second search with two to four times the tries found a path more than 0.1 eV lower, or one with no barrier, in 6, where barriers averaged 1.0 eV. Six slower ones hadn't ended, and neither search can find a mechanism that wasn't among its routes.", "On our structures, mostly of non-metals, VASP's single points repeated 133 of r²SCAN+rVV10's barriers to 0.008 eV on average (1% of their mean size), and 159 reaction energies to 0.012 eV (1%). A finer k-mesh moved such values by under 0.01 eV on average (under 1%), and by 0.17 eV at most.", "Energies are electronic ones, extrapolated to no smearing, with no zero-point, thermal or entropy terms and no spin–orbit coupling. They hold for this slab and coverage, and the slab's size wasn't varied for this case."], "doubts": ["Some of these results are doubtful; see the notes after them."], "reacting_bonds": {"site_and_mechanism": "the two bonds swap partners", "bonds_to_form": ["Zn129–N126", "C130–H128"], "bonds_to_break": ["Zn129–C130", "N126–H128"]}, "outcome": "One saddle was found on the path.", "values": [{"quantity": "barrier, for a later part of the step", "definition": "The energy of the saddle less that of the path's start.", "eV": {"r²SCAN+rVV10": 1.59, "HSE06-D3(BJ)": 1.7, "rev-vdW-DF2": 1.52, "RPBE": 1.6, "r²SCAN+rVV10 on a finer k-mesh": 1.59, "r²SCAN+rVV10 in VASP": 1.58}, "agreement": "The slab's 3 methods with dispersion span 0.18 eV, or 11% of r²SCAN+rVV10's value.", "zero_point_term_to_add_eV": {"r²SCAN+rVV10": -0.15}}, {"quantity": "saddle's energy from the gas, for a later part of the step", "definition": "The energy of the saddle less that of the reactants apart. It's negative where the saddle lies below the gas's level.", "eV": {"r²SCAN+rVV10": -0.6, "HSE06-D3(BJ)": -0.65, "rev-vdW-DF2": -0.3, "RPBE": 0.9, "r²SCAN+rVV10 on a finer k-mesh": -0.6, "r²SCAN+rVV10 in VASP": -0.61}, "agreement": "The slab's 3 methods with dispersion agree on the sign, and span 0.35 eV, or 58% of r²SCAN+rVV10's value. RPBE, without dispersion, has the opposite sign to r²SCAN+rVV10.", "zero_point_term_to_add_eV": {"r²SCAN+rVV10": -0.11}}, {"quantity": "reverse barrier, for a part of the step", "definition": "The energy of the saddle less that of the path's end.", "eV": {"r²SCAN+rVV10": 0.48, "HSE06-D3(BJ)": 0.51, "rev-vdW-DF2": 0.5, "RPBE": 0.65, "r²SCAN+rVV10 on a finer k-mesh": 0.48, "r²SCAN+rVV10 in VASP": 0.48}, "agreement": "The slab's 3 methods with dispersion span 0.03 eV, or 6% of r²SCAN+rVV10's value.", "zero_point_term_to_add_eV": {"r²SCAN+rVV10": -0.1}}, {"quantity": "adsorption energy", "definition": "The energy of the adsorbed complex less that of the reactants apart. It's negative where the gas binds, before it reacts. Only places near the reacting sites were searched.", "eV": {"r²SCAN+rVV10": -1.2, "HSE06-D3(BJ)": -1.27, "rev-vdW-DF2": -0.89, "RPBE": 0.1, "r²SCAN+rVV10 on a finer k-mesh": -1.2, "r²SCAN+rVV10 in VASP": -1.2}, "agreement": "The slab's 3 methods with dispersion agree on the sign, and span 0.38 eV, or 32% of r²SCAN+rVV10's value. RPBE, without dispersion, has the opposite sign to r²SCAN+rVV10.", "zero_point_term_to_add_eV": {"r²SCAN+rVV10": 0.01}}, {"quantity": "reaction energy", "definition": "The energy of the products apart less that of the reactants apart. It's negative where the step releases energy. The surface after was relaxed from this path's end, and may not be in its lowest form.", "eV": {"r²SCAN+rVV10": -1.11, "HSE06-D3(BJ)": -1.13, "rev-vdW-DF2": -0.96, "RPBE": -0.66, "r²SCAN+rVV10 on a finer k-mesh": -1.11, "r²SCAN+rVV10 in VASP": -1.1}, "agreement": "The slab's 3 methods with dispersion agree on the sign, and span 0.17 eV, or 15% of r²SCAN+rVV10's value. RPBE, without dispersion, has the same sign as r²SCAN+rVV10.", "zero_point_term_to_add_eV": {"r²SCAN+rVV10": 0.0}}, {"quantity": "reaction energy before anything leaves", "definition": "The energy of the path's end less that of the reactants apart.", "eV": {"r²SCAN+rVV10": -1.09, "HSE06-D3(BJ)": -1.16, "rev-vdW-DF2": -0.8, "RPBE": 0.26, "r²SCAN+rVV10 on a finer k-mesh": -1.09, "r²SCAN+rVV10 in VASP": -1.09}, "agreement": "The slab's 3 methods with dispersion agree on the sign, and span 0.36 eV, or 33% of r²SCAN+rVV10's value. RPBE, without dispersion, has the opposite sign to r²SCAN+rVV10.", "zero_point_term_to_add_eV": {"r²SCAN+rVV10": -0.01}}, {"quantity": "desorption energy of what leaves", "definition": "The energy of the products apart less that of the path's end. It includes the surface's relaxation afterwards, and no barrier to it was searched for.", "eV": {"r²SCAN+rVV10": -0.02, "HSE06-D3(BJ)": 0.03, "rev-vdW-DF2": -0.16, "RPBE": -0.92, "r²SCAN+rVV10 on a finer k-mesh": -0.02, "r²SCAN+rVV10 in VASP": -0.02}, "agreement": "The slab's 3 methods with dispersion lie on both sides of zero, and span 0.19 eV.", "zero_point_term_to_add_eV": {"r²SCAN+rVV10": 0.01}}], "notes": ["No rate is given, since the barrier or the vibrations that were calculated don't support one."], "states": {"about": "All of these are r²SCAN+rVV10's, unless a key names another method. An atom's number is its place in the cell, and a bonded neighbour is any atom within about 1.3 times the sum of the covalent radii, which at a saddle can be a mere contact. Energies count from the surface before the step, with any arriving gas far away. An imaginary wavenumber is from DFT's curvature along a direction that the optimiser's model gave, so its size is a lower limit. Stiff vibrations are the harmonic ones above 1300 cm⁻¹, of the atoms around the reacting bonds alone. A slab's gap and edges are those of the whole thin slab at its k-points, surface states and underside included, so they aren't the material's own. Those points omit Γ, so they can overstate even the slab's gap, and serve only to compare states. Where a molecule has no bound empty level, its LUMO is a state of its box. The dipole is the whole cell's, and is positive where its positive end is on top.", "in_order": [{"state": "the surface before the step", "is": "a minimum", "lengths_Å": {"N126–H128": 1.02}, "stiff_vibrations_per_cm": [1536, 3425, 3518], "bonded_neighbours_Å": {"N126": "H128 1.02, H127 1.02, In6 2.28, In1 2.28", "H128": "N126 1.02"}, "bader_charges_e": {"N126": -1.27, "H128": 0.39}, "gap_eV": {"r²SCAN+rVV10": 1.36, "HSE06-D3(BJ)": 1.98}, "band_edges_from_the_vacuum_eV": {"r²SCAN+rVV10": {"highest_filled": -6.23, "lowest_empty": -4.87}, "HSE06-D3(BJ)": {"highest_filled": -6.67, "lowest_empty": -4.68}}, "dipole_e_Å": 1.06}, {"state": "the arriving gas", "is": "a molecule of ZnC₄H₁₀", "lengths_Å": {"Zn129–C130": 1.93}, "bonded_neighbours_Å": {"Zn129": "C130 1.93, C137 1.93", "C130": "H136 1.10, H135 1.10, C131 1.53, Zn129 1.93"}, "bader_charges_e": {"Zn129": 0.78, "C130": -0.31}, "homo_lumo_gap_eV": {"r²SCAN+rVV10": 5.11, "HSE06-D3(BJ)": 5.47}}, {"state": "the adsorbed complex", "is": "a minimum off the path, the lowest that was found with the gas whole, which may lie at another site", "energy_eV": -1.2, "lengths_Å": {"Zn129–C130": 2.01, "Zn129–H125": 1.99, "C130–In5": 2.68}, "bonded_neighbours_Å": {"In5": "N18 2.12, N19 2.13, N15 2.14, C130 2.68", "H125": "In3 1.79", "Zn129": "C137 1.95, C130 2.01", "C130": "H136 1.11, H135 1.11, C131 1.52, Zn129 2.01, In5 2.68"}, "bader_charges_e": {"In5": 1.5, "H125": -0.41, "Zn129": 0.82, "C130": -0.33, "sum over the atoms from the gas": 0.02}, "gap_eV": {"r²SCAN+rVV10": 1.09, "HSE06-D3(BJ)": 1.69}, "dipole_e_Å": 1.17, "other_bonds_since_the_reactants": "In5–C130 formed"}, {"state": "the path's start", "is": "a minimum", "energy_eV": -2.19, "lengths_Å": {"Zn129–N126": 1.99, "C130–H128": 2.76, "Zn129–C130": 4.47, "N126–H128": 1.02}, "bonded_neighbours_Å": {"N126": "H127 1.02, H128 1.02, Zn129 1.99, In6 2.22", "H128": "N126 1.02", "Zn129": "H120 1.86, H125 1.89, C137 1.96, N126 1.99", "C130": "H136 1.09, H135 1.10, C131 1.52, In10 2.21"}, "bader_charges_e": {"N126": -1.26, "H128": 0.38, "Zn129": 0.9, "C130": -0.33, "sum over the atoms from the gas": 0.2}, "gap_eV": {"r²SCAN+rVV10": 1.29, "HSE06-D3(BJ)": 1.87}, "dipole_e_Å": 1.27, "other_bonds_since_the_reactants": "In10–C130, H120–Zn129 and H125–Zn129 formed, and In1–N126 parted"}, {"state": "the saddle", "is": "a saddle", "energy_eV": -0.6, "lengths_Å": {"Zn129–N126": 1.9, "C130–H128": 1.34, "Zn129–C130": 3.76, "N126–H128": 1.48}, "angles_deg": {"C130–Zn129–N126": 45, "H128–N126–Zn129": 109, "Zn129–C130–H128": 35, "N126–H128–C130": 157}, "imaginary_wavenumber_per_cm": 1274, "bonded_neighbours_Å": {"N126": "H127 1.02, Zn129 1.90, In6 2.12", "H128": "C130 1.34", "Zn129": "N126 1.90, C137 1.95", "C130": "H135 1.09, H136 1.11, H128 1.34, C131 1.53, In10 2.45"}, "bader_charges_e": {"N126": -1.34, "H128": 0.32, "Zn129": 0.9, "C130": -0.36}, "gap_eV": {"r²SCAN+rVV10": 1.12, "HSE06-D3(BJ)": 1.72}, "dipole_e_Å": 1.19, "other_bonds_since_the_reactants": "In10–C130 formed, and In1–N126 parted"}, {"state": "the path's end", "is": "a minimum", "energy_eV": -1.09, "lengths_Å": {"Zn129–N126": 1.85, "C130–H128": 1.1, "Zn129–C130": 4.14, "N126–H128": 2.55}, "bonded_neighbours_Å": {"N126": "H127 1.02, Zn129 1.85, In6 2.06", "H128": "C130 1.10", "Zn129": "N126 1.85, C137 1.95", "C130": "H135 1.09, H136 1.10, H128 1.10, C131 1.52"}, "bader_charges_e": {"N126": -1.41, "H128": 0.0, "Zn129": 0.91, "C130": -0.03}, "gap_eV": {"r²SCAN+rVV10": 0.59, "HSE06-D3(BJ)": 1.27}, "dipole_e_Å": 1.12, "other_bonds_since_the_reactants": "In1–N126 parted"}, {"state": "the surface after the step", "is": "a minimum", "lengths_Å": {"Zn129–N126": 1.9}, "bonded_neighbours_Å": {"N126": "H127 1.02, Zn129 1.90, In6 2.25, In10 2.27", "Zn129": "H120 1.89, N126 1.90, C137 1.93"}, "bader_charges_e": {"N126": -1.38, "Zn129": 0.88}, "gap_eV": {"r²SCAN+rVV10": 1.27, "HSE06-D3(BJ)": 1.9}, "band_edges_from_the_vacuum_eV": {"r²SCAN+rVV10": {"highest_filled": -6.19, "lowest_empty": -4.92}, "HSE06-D3(BJ)": {"highest_filled": -6.67, "lowest_empty": -4.77}}, "dipole_e_Å": 1.03, "other_bonds_since_the_reactants": "In10–N126 and H120–Zn129 formed, and In1–N126 parted"}, {"state": "the leaving gas", "is": "a molecule of C₂H₆", "lengths_Å": {"C130–H128": 1.09}, "bonded_neighbours_Å": {"H128": "C130 1.09", "C130": "H136 1.09, H135 1.09, H128 1.09, C131 1.52"}, "bader_charges_e": {"H128": -0.02, "C130": 0.06}, "homo_lumo_gap_eV": {"r²SCAN+rVV10": 8.37, "HSE06-D3(BJ)": 8.78}}]}, "structures": {"about": "Positions in Å of the reacting groups and the atoms that hold them, with the vacuum along +z. The slab is periodic in its plane, so two bonded atoms may be printed a cell apart. The minima and saddles are r²SCAN+rVV10's.", "the path's start": "In6 4.06 3.57 17.22; In10 4.08 7.09 17.44; H120 1.17 5.02 19.01; H125 1.26 1.95 19.02; N126 3.67 3.56 19.40; H127 4.19 2.79 19.83; H128 4.11 4.40 19.78; Zn129 1.76 3.52 19.94; C130 4.37 7.14 19.63; C131 3.17 7.06 20.56; H132 3.49 7.10 21.61; H133 2.47 7.88 20.40; H134 2.59 6.14 20.44; H135 5.10 6.35 19.84; H136 4.90 8.08 19.78; C137 0.18 3.50 21.10; C138 -1.09 3.50 20.25; H139 -2.01 3.48 20.85; H140 -1.15 4.40 19.62; H141 -1.13 2.61 19.60; H142 0.20 2.62 21.74; H143 0.19 4.38 21.75", "the saddle": "In6 4.05 3.58 17.30; In10 4.08 7.02 17.21; H120 1.03 5.24 19.03; H125 1.32 1.95 19.06; N126 3.70 4.23 19.28; H127 4.45 3.91 19.89; H128 3.91 5.69 19.21; Zn129 1.99 3.88 20.04; C130 4.14 6.93 19.66; C131 3.10 6.96 20.78; H132 3.30 7.77 21.49; H133 2.09 7.12 20.38; H134 3.10 6.02 21.33; H135 5.15 6.75 20.04; H136 4.20 7.97 19.29; C137 0.42 3.59 21.16; C138 -0.89 3.53 20.37; H139 -1.76 3.37 21.02; H140 -1.07 4.47 19.83; H141 -0.88 2.70 19.65; H142 0.55 2.66 21.73; H143 0.37 4.41 21.89", "the path's end": "In6 4.03 3.53 17.38; In10 4.09 7.06 17.00; H120 1.15 5.24 19.06; H125 1.07 1.78 19.07; N126 3.64 3.66 19.39; H127 4.40 3.34 19.99; H128 4.04 6.17 19.31; Zn129 1.93 3.60 20.11; C130 4.06 7.14 19.83; C131 3.23 6.99 21.11; H132 3.25 7.90 21.69; H133 2.19 6.76 20.87; H134 3.63 6.17 21.71; H135 5.10 7.39 20.03; H136 3.63 7.97 19.24; C137 0.25 3.54 21.09; C138 -1.01 3.61 20.22; H139 -1.93 3.53 20.80; H140 -1.06 4.57 19.68; H141 -1.03 2.78 19.50; H142 0.23 2.61 21.67; H143 0.23 4.36 21.81"}, "notes_on_the_results": {"doubts": ["As relaxed, the surface differs from the surface as it was built and described: it has gained 1 In–N bond.", "At the path's start Zn129–C130 parted already. No saddle was located for that, and one may lie higher.", "The barrier counts from a well 0.99 eV below the whole adsorbed gas, in which a ligand has passed to the surface (In10–C130 formed). It isn't that of a direct exchange."]}, "run_times": ["relaxations with the learned potential PET-MAD and D3(BJ) (128 atoms): 89 s on 8 vCPUs (Intel Xeon).", "search for the step's paths with the learned potential PET-MAD and D3(BJ) (143 atoms): 5,799 s on 16 vCPUs (Intel Xeon).", "r²SCAN+rVV10 relaxation in our DFT code, with the learned potential PET-MAD choosing the steps, 5 runs (128 to 143 atoms): 77 to 625 s each on 16 vCPUs (AMD EPYC, Intel Xeon).", "r²SCAN+rVV10 single point in our DFT code, with a search for lower electronic states, 8 runs (128 to 143 atoms): 181 to 572 s each on 16 vCPUs (AMD EPYC, Intel Xeon, Intel Xeon Platinum 8488C).", "r²SCAN+rVV10 relaxation of a molecule in our DFT code, with the learned potential PET-MAD choosing the steps, 2 runs (8 to 15 atoms): 15 to 122 s each on 8 vCPUs (AMD EPYC, Intel Xeon).", "r²SCAN+rVV10 single point of a molecule in our DFT code, with a search for lower electronic states, 4 runs (8 to 15 atoms): 18 to 101 s each on 8 vCPUs (AMD EPYC, Intel Xeon).", "r²SCAN+rVV10 search for saddles and their ends in our DFT code, with the learned potential PET-MAD choosing the steps, 3 runs (143 atoms): 1,474 to 6,112 s each on 16 vCPUs (Intel Xeon).", "rev-vdW-DF2 single point of a molecule in our DFT code, with a search for lower electronic states, 2 runs (8 to 15 atoms): 15 to 22 s each on 8 vCPUs (AMD EPYC).", "RPBE single point of a molecule in our DFT code, with a search for lower electronic states, 2 runs (8 to 15 atoms): 12 s each on 8 vCPUs (AMD EPYC).", "HSE06-D3(BJ) single point of a molecule in our DFT code, with a search for lower electronic states, 2 runs (8 to 15 atoms): 23 to 31 s each on 8 vCPUs (AMD EPYC).", "rev-vdW-DF2 single point in our DFT code, with a search for lower electronic states, 2 runs (128 to 143 atoms): 114 to 190 s each on 16 vCPUs (AMD EPYC).", "RPBE single point in our DFT code, with a search for lower electronic states, 2 runs (128 to 143 atoms): 132 to 170 s each on 16 vCPUs (AMD EPYC).", "HSE06-D3(BJ) single point in our DFT code, with a search for lower electronic states (128 atoms): 29 s on one H200.", "r²SCAN+rVV10 single point in our DFT code, with a search for lower electronic states, 2 runs (128 to 143 atoms): 286 to 361 s each on 32 vCPUs (AMD EPYC).", "rev-vdW-DF2 single points on 4 structures in our DFT code, with a search for lower electronic states (143 atoms): 874 s on 16 vCPUs (AMD EPYC).", "RPBE single points on 4 structures in our DFT code, with a search for lower electronic states (143 atoms): 1,030 s on 16 vCPUs (AMD EPYC).", "HSE06-D3(BJ) single points on 4 structures in our DFT code, with a search for lower electronic states (143 atoms): 134 s on one H100.", "r²SCAN+rVV10 single points on 4 structures in our DFT code, with a search for lower electronic states (143 atoms): 1,511 s on 32 vCPUs (AMD EPYC).", "r²SCAN+rVV10 force constants by finite differences in our DFT code, 6 runs (128 to 143 atoms): 587 to 6,694 s each on 16 vCPUs (AMD EPYC, Intel Xeon).", "r²SCAN+rVV10 force constants by finite differences in our DFT code, 2 runs (8 to 15 atoms): 152 to 745 s each on 8 vCPUs (AMD EPYC, Intel Xeon).", "HSE06-D3(BJ) single point in our DFT code, with a search for lower electronic states (143 atoms): 36 s on one H100."]}